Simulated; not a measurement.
{"formula": "HfZrPd2Cu2Al2", "space_group": "P-4m2", "property": "plasma frequency and Fermi velocity", "method": {"name": "r²SCAN", "program": "The DFT code and BoltzTraP2 26.3.1", "known_error": "In our tests on 28 metals, its plasma frequencies missed the measured ones by 13% in the median and were mostly too high, most of all in the magnets Fe and FeSn, at 1.7 and 2.6 times the measured."}, "notes": ["BoltzTraP2 interpolated the bands from 168 irreducible k-points. The sums over the Fermi surface are at 300 K, without spin–orbit coupling. The plasma frequency is Drude's, unscreened. All electrons are taken to have one mean free path λ, which isn't calculated. Correlations that make electrons heavier are left out."], "structure": {"cell": {"a": 4.456, "c": 6.312}, "sites": [["Hf", "1a", 0, 0, 0], ["Zr", "1c", 0.5, 0.5, 0.5], ["Pd", "2g", 0, 0.5, 0.2457], ["Cu", "2g", 0, 0.5, 0.7548], ["Al", "1b", 0.5, 0.5, 0], ["Al", "1d", 0, 0, 0.5]], "relaxed_in": "r²SCAN", "starting_structure": "a calculated one from the Open Quantum Materials Database"}, "values": {"plasma_frequency_eV": 3.97, "rms_fermi_velocity_1e5_m_per_s": 5.16, "resistivity_times_mean_free_path_1e-16_ohm_m2": 16.8, "lowest_plasma_frequency_eV": 3.97, "highest_plasma_frequency_eV": 3.98, "resistivity_times_mean_free_path_along_best_axis_1e-16_ohm_m2": 16.7, "resistivity_times_mean_free_path_along_worst_axis_1e-16_ohm_m2": 16.8}, "ground_state": {"method": "r²SCAN", "program": "dft", "energy_above_hull_meV_per_atom": 18, "magnetic_order": "none"}, "notes_on_the_results": {"notes": ["The plasma frequency is 3.97 eV in the ab plane and 3.98 along c, with a root mean square of 3.97. On their own k-mesh, these sums have 0.36 states per eV and atom at the Fermi level.", "The resistivity times λ is 16.7 × 10⁻¹⁶ Ω m² in the ab plane and 16.8 along c, with a harmonic mean of 16.8."]}, "run_times": {"this_property": ["r²SCAN single point with band energies, 2 runs (8 atoms, 392 k-points): 26 s (bands at 72 k-points) and 41 s (bands at 168 k-points) on 4 vCPUs (AMD EPYC).", "r²SCAN single point with band energies (8 atoms, 392 k-points, bands at 320 k-points): 18 s on 16 vCPUs (AMD EPYC).", "BoltzTraP2, band interpolation and Boltzmann transport, 2 runs (8 atoms, 6 bands): 5 s (72 irreducible k-points) and 5 s (168 irreducible k-points) on 4 vCPUs (AMD EPYC).", "Together these used 9.9 vCPU-minutes."]}}